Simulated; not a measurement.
{"formula": "C39H32CuIOP2", "space_group": "P1", "property": "electric field gradients and quadrupole couplings", "method": {"name": "r²SCAN+rVV10", "program": "dft", "known_error": "In our tests on 74 crystals, 83 quadrupole couplings of various elements lay typically 10% from the measured ones, and within 25% four times in five, though small ones can be far off."}, "notes": ["The gradients are for atoms at rest. Vzz is the tensor's principal value of largest size. A coupling is the size of eQVzz/h, for the isotope's tabulated quadrupole moment Q (Stone, IAEA, INDC(NDS)-0833, 2021). A site's number counts its element's sites in the structure's order.", "Spin–orbit coupling is left out, which can move the gradients at and beside I. In our tests it moved some heavy elements' by next to nothing, and Bi's in Bi₂Se₃ by over half.", "Our tests had no ²H. Where water or a CH₃, NH₃ or NH₄ group turns, a measured coupling is an average, and can be far smaller.", "The remaining notes are on the crystal's structure and ground state.", "r²SCAN binds monovalent Cu in halides too weakly against divalent Cu and the metal, by 0.3 to 0.5 eV for each Cu atom in our tests against measurement. So it makes the real CuCl, CuBr and CuI unstable, and halides with less Cu too stable.", "r²SCAN+rVV10 puts Cu's and Ag's filled d levels too high, so such a compound's gap is typically 0.6 to 1.1 eV too narrow, and can close."], "values": {"sites": {"Cu": {"Vzz_1e21_V_per_m2": 12.0, "asymmetry": 0.3, "Vzz_axis": "at 83° to its shortest bond (to P)", "isotope": "63Cu", "quadrupole_coupling_size_MHz": 63.7, "highest_NQR_line_MHz": 32.3}, "H1": {"Vzz_1e21_V_per_m2": 2.81, "asymmetry": 0.06, "isotope": "2H", "quadrupole_coupling_size_MHz": 0.194, "highest_NQR_line_MHz": 0.149}, "H2": {"Vzz_1e21_V_per_m2": 2.83, "asymmetry": 0.06, "isotope": "2H", "quadrupole_coupling_size_MHz": 0.196, "highest_NQR_line_MHz": 0.15}, "H3": {"Vzz_1e21_V_per_m2": 2.88, "asymmetry": 0.06, "isotope": "2H", "quadrupole_coupling_size_MHz": 0.199, "highest_NQR_line_MHz": 0.152}, "H4": {"Vzz_1e21_V_per_m2": 2.81, "asymmetry": 0.08, "isotope": "2H", "quadrupole_coupling_size_MHz": 0.194, "highest_NQR_line_MHz": 0.149}, "H5": {"Vzz_1e21_V_per_m2": 2.86, "asymmetry": 0.07, "isotope": "2H", "quadrupole_coupling_size_MHz": 0.197, "highest_NQR_line_MHz": 0.152}, "H6": {"Vzz_1e21_V_per_m2": 2.86, "asymmetry": 0.07, "isotope": "2H", "quadrupole_coupling_size_MHz": 0.198, "highest_NQR_line_MHz": 0.152}, "H7": {"Vzz_1e21_V_per_m2": 2.76, "asymmetry": 0.02, "isotope": "2H", "quadrupole_coupling_size_MHz": 0.191, "highest_NQR_line_MHz": 0.144}, "H8": {"Vzz_1e21_V_per_m2": 2.87, "asymmetry": 0.06, "isotope": "2H", "quadrupole_coupling_size_MHz": 0.198, "highest_NQR_line_MHz": 0.152}, "H9": {"Vzz_1e21_V_per_m2": 2.88, "asymmetry": 0.06, "isotope": "2H", "quadrupole_coupling_size_MHz": 0.199, "highest_NQR_line_MHz": 0.152}, "H10": {"Vzz_1e21_V_per_m2": 2.89, "asymmetry": 0.05, "isotope": "2H", "quadrupole_coupling_size_MHz": 0.2, "highest_NQR_line_MHz": 0.152}, "H11": {"Vzz_1e21_V_per_m2": 2.92, "asymmetry": 0.06, "isotope": "2H", "quadrupole_coupling_size_MHz": 0.202, "highest_NQR_line_MHz": 0.154}, "H12": {"Vzz_1e21_V_per_m2": 2.76, "asymmetry": 0.02, "isotope": "2H", "quadrupole_coupling_size_MHz": 0.191, "highest_NQR_line_MHz": 0.144}, "H13": {"Vzz_1e21_V_per_m2": 2.8, "asymmetry": 0.02, "isotope": "2H", "quadrupole_coupling_size_MHz": 0.193, "highest_NQR_line_MHz": 0.146}, "H14": {"Vzz_1e21_V_per_m2": 2.91, "asymmetry": 0.07, "isotope": "2H", "quadrupole_coupling_size_MHz": 0.201, "highest_NQR_line_MHz": 0.154}, "H15": {"Vzz_1e21_V_per_m2": 2.85, "asymmetry": 0.06, "isotope": "2H", "quadrupole_coupling_size_MHz": 0.197, "highest_NQR_line_MHz": 0.151}, "H16": {"Vzz_1e21_V_per_m2": 2.86, "asymmetry": 0.06, "isotope": "2H", "quadrupole_coupling_size_MHz": 0.197, "highest_NQR_line_MHz": 0.151}, "H17": {"Vzz_1e21_V_per_m2": 2.87, "asymmetry": 0.06, "isotope": "2H", "quadrupole_coupling_size_MHz": 0.199, "highest_NQR_line_MHz": 0.152}, "H18": {"Vzz_1e21_V_per_m2": 2.77, "asymmetry": 0.03, "isotope": "2H", "quadrupole_coupling_size_MHz": 0.191, "highest_NQR_line_MHz": 0.145}, "H19": {"Vzz_1e21_V_per_m2": 2.81, "asymmetry": 0.05, "isotope": "2H", "quadrupole_coupling_size_MHz": 0.194, "highest_NQR_line_MHz": 0.148}, "H20": {"Vzz_1e21_V_per_m2": 2.86, "asymmetry": 0.07, "isotope": "2H", "quadrupole_coupling_size_MHz": 0.198, "highest_NQR_line_MHz": 0.152}, "H21": {"Vzz_1e21_V_per_m2": 2.87, "asymmetry": 0.05, "isotope": "2H", "quadrupole_coupling_size_MHz": 0.199, "highest_NQR_line_MHz": 0.152}, "H22": {"Vzz_1e21_V_per_m2": 2.86, "asymmetry": 0.06, "isotope": "2H", "quadrupole_coupling_size_MHz": 0.198, "highest_NQR_line_MHz": 0.151}, "H23": {"Vzz_1e21_V_per_m2": 2.78, "asymmetry": 0.02, "isotope": "2H", "quadrupole_coupling_size_MHz": 0.192, "highest_NQR_line_MHz": 0.145}, "H24": {"Vzz_1e21_V_per_m2": 2.86, "asymmetry": 0.06, "isotope": "2H", "quadrupole_coupling_size_MHz": 0.198, "highest_NQR_line_MHz": 0.151}, "H25": {"Vzz_1e21_V_per_m2": 2.76, "asymmetry": 0.03, "isotope": "2H", "quadrupole_coupling_size_MHz": 0.191, "highest_NQR_line_MHz": 0.145}, "H26": {"Vzz_1e21_V_per_m2": 2.87, "asymmetry": 0.06, "isotope": "2H", "quadrupole_coupling_size_MHz": 0.198, "highest_NQR_line_MHz": 0.152}, "H27": {"Vzz_1e21_V_per_m2": 2.81, "asymmetry": 0.05, "isotope": "2H", "quadrupole_coupling_size_MHz": 0.194, "highest_NQR_line_MHz": 0.148}, "H28": {"Vzz_1e21_V_per_m2": 2.84, "asymmetry": 0.06, "isotope": "2H", "quadrupole_coupling_size_MHz": 0.196, "highest_NQR_line_MHz": 0.15}, "H29": {"Vzz_1e21_V_per_m2": 2.89, "asymmetry": 0.07, "isotope": "2H", "quadrupole_coupling_size_MHz": 0.2, "highest_NQR_line_MHz": 0.153}, "H30": {"Vzz_1e21_V_per_m2": 2.87, "asymmetry": 0.05, "isotope": "2H", "quadrupole_coupling_size_MHz": 0.198, "highest_NQR_line_MHz": 0.151}, "H31": {"Vzz_1e21_V_per_m2": 2.84, "asymmetry": 0.06, "isotope": "2H", "quadrupole_coupling_size_MHz": 0.196, "highest_NQR_line_MHz": 0.15}, "H32": {"Vzz_1e21_V_per_m2": 2.75, "asymmetry": 0.06, "isotope": "2H", "quadrupole_coupling_size_MHz": 0.19, "highest_NQR_line_MHz": 0.146}, "C1": {"Vzz_1e21_V_per_m2": 2.25, "asymmetry": 0.66}, "C2": {"Vzz_1e21_V_per_m2": 3.12, "asymmetry": 0.12}, "C3": {"Vzz_1e21_V_per_m2": 2.69, "asymmetry": 0.19}, "C4": {"Vzz_1e21_V_per_m2": 2.77, "asymmetry": 0.14}, "C5": {"Vzz_1e21_V_per_m2": 3.17, "asymmetry": 0.06}, "C6": {"Vzz_1e21_V_per_m2": 2.12, "asymmetry": 0.74}, "C7": {"Vzz_1e21_V_per_m2": 3.14, "asymmetry": 0.12}, "C8": {"Vzz_1e21_V_per_m2": 2.26, "asymmetry": 0.66}, "C9": {"Vzz_1e21_V_per_m2": 3.15, "asymmetry": 0.06}, "C10": {"Vzz_1e21_V_per_m2": 3.05, "asymmetry": 0.11}, "C11": {"Vzz_1e21_V_per_m2": 3.09, "asymmetry": 0.11}, "C12": {"Vzz_1e21_V_per_m2": 2.93, "asymmetry": 0.13}, "C13": {"Vzz_1e21_V_per_m2": 0.7, "asymmetry": 0.29}, "C14": {"Vzz_1e21_V_per_m2": 2.85, "asymmetry": 0.12}, "C15": {"Vzz_1e21_V_per_m2": 3.16, "asymmetry": 0.08}, "C16": {"Vzz_1e21_V_per_m2": 2.64, "asymmetry": 0.08}, "C17": {"Vzz_1e21_V_per_m2": 2.96, "asymmetry": 0.12}, "C18": {"Vzz_1e21_V_per_m2": 3.17, "asymmetry": 0.07}, "C19": {"Vzz_1e21_V_per_m2": 3.09, "asymmetry": 0.15}, "C20": {"Vzz_1e21_V_per_m2": 3.15, "asymmetry": 0.05}, "C21": {"Vzz_1e21_V_per_m2": 2.24, "asymmetry": 0.37}, "C22": {"Vzz_1e21_V_per_m2": -0.5, "asymmetry": 0.62}, "C23": {"Vzz_1e21_V_per_m2": 2.95, "asymmetry": 0.21}, "C24": {"Vzz_1e21_V_per_m2": 1.06, "asymmetry": 0.17}, "C25": {"Vzz_1e21_V_per_m2": 2.91, "asymmetry": 0.15}, "C26": {"Vzz_1e21_V_per_m2": 2.15, "asymmetry": 0.38}, "C27": {"Vzz_1e21_V_per_m2": -3.41, "asymmetry": 0.63}, "C28": {"Vzz_1e21_V_per_m2": 1.71, "asymmetry": 0.7}, "C29": {"Vzz_1e21_V_per_m2": 2.67, "asymmetry": 0.07}, "C30": {"Vzz_1e21_V_per_m2": -3.47, "asymmetry": 0.65}, "C31": {"Vzz_1e21_V_per_m2": 3.27, "asymmetry": 0.02}, "C32": {"Vzz_1e21_V_per_m2": 3.09, "asymmetry": 0.12}, "C33": {"Vzz_1e21_V_per_m2": 3.31, "asymmetry": 0.11}, "C34": {"Vzz_1e21_V_per_m2": 2.12, "asymmetry": 0.73}, "C35": {"Vzz_1e21_V_per_m2": 3.02, "asymmetry": 0.11}, "C36": {"Vzz_1e21_V_per_m2": 3.24, "asymmetry": 0.1}, "C37": {"Vzz_1e21_V_per_m2": 3.02, "asymmetry": 0.22}, "C38": {"Vzz_1e21_V_per_m2": 1.72, "asymmetry": 0.71}, "C39": {"Vzz_1e21_V_per_m2": 2.81, "asymmetry": 0.15}, "P1": {"Vzz_1e21_V_per_m2": -9.87, "asymmetry": 0.13}, "P2": {"Vzz_1e21_V_per_m2": -9.99, "asymmetry": 0.1}, "O": {"Vzz_1e21_V_per_m2": 16.5, "asymmetry": 0.73, "isotope": "17O", "quadrupole_coupling_size_MHz": 10.2, "highest_NQR_line_MHz": 2.82}, "I": {"Vzz_1e21_V_per_m2": 26.5, "asymmetry": 0.36, "isotope": "127I", "quadrupole_coupling_size_MHz": 442, "highest_NQR_line_MHz": 129}}}, "structure": {"cell": {"a": 9.723, "b": 9.882, "c": 10.411, "alpha": 104.92, "beta": 103.01, "gamma": 117.6}, "sites": [["Cu", "1a", -0.0031, 0.002, -0.0006], ["H", "1a", 0.04, 0.2604, 0.4777], ["H", "1a", 0.0709, 0.59, 0.8408], ["H", "1a", 0.1151, 0.5365, 0.3057], ["H", "1a", 0.0784, -0.0136, 0.3205], ["H", "1a", 0.2017, 0.1563, 0.729], ["H", "1a", 0.2759, 0.8076, 0.2889], ["H", "1a", 0.2622, 0.0459, 0.9395], ["H", "1a", 0.2607, 0.8904, 0.7517], ["H", "1a", 0.3281, 0.6511, 0.7915], ["H", "1a", 0.2622, -0.0209, 0.5201], ["H", "1a", 0.2832, 0.7444, 0.5359], ["H", "1a", 0.3069, 0.9281, 0.0238], ["H", "1a", 0.3595, 0.1298, 0.1295], ["H", "1a", 0.3544, 0.3522, 0.0822], ["H", "1a", 0.3917, 0.4332, 0.7362], ["H", "1a", 0.4776, 0.4924, 0.429], ["H", "1a", 0.4846, 0.8543, 0.1776], ["H", "1a", 0.4953, 0.2991, 0.9301], ["H", "1a", 0.5226, 0.6254, 0.0726], ["H", "1a", 0.5453, 0.1665, 0.3061], ["H", "1a", 0.5581, 0.2255, 0.6718], ["H", "1a", 0.5581, 0.7975, 0.5415], ["H", "1a", 0.5997, 0.3946, 0.1227], ["H", "1a", 0.6633, 0.4817, 0.6258], ["H", "1a", 0.7092, 0.3681, 0.0148], ["H", "1a", 0.7837, 0.2291, 0.5087], ["H", "1a", 0.7961, 0.7723, 0.2692], ["H", "1a", 0.7977, 0.959, 0.48], ["H", "1a", 0.8822, 0.3159, 0.8351], ["H", "1a", 0.8857, 0.582, 0.2959], ["H", "1a", 0.9688, 0.5691, 0.5347], ["H", "1a", 0.9662, 0.7531, 0.7459], ["C", "1a", 0.0281, 0.2159, 0.7814], ["C", "1a", 0.0997, 0.495, 0.8145], ["C", "1a", 0.1728, 0.2514, 0.7539], ["C", "1a", 0.2058, 0.5568, 0.2562], ["C", "1a", 0.2431, 0.5291, 0.7873], ["C", "1a", 0.2294, 0.4288, 0.1998], ["C", "1a", 0.2054, 0.0963, 0.3892], ["C", "1a", 0.2635, 0.241, 0.3632], ["C", "1a", 0.2795, 0.4068, 0.7567], ["C", "1a", 0.2966, 0.7093, 0.2471], ["C", "1a", 0.3102, 0.0914, 0.5003], ["C", "1a", 0.3422, 0.4543, 0.132], ["C", "1a", 0.3546, 0.0546, 0.0293], ["C", "1a", 0.3838, 0.9168, 0.7575], ["C", "1a", 0.4129, 0.7352, 0.1837], ["C", "1a", 0.3963, 0.8343, 0.6348], ["C", "1a", 0.4297, 0.3798, 0.4486], ["C", "1a", 0.4353, 0.6072, 0.1255], ["C", "1a", 0.4759, 0.2296, 0.5851], ["C", "1a", 0.5352, 0.3732, 0.5588], ["C", "1a", 0.5267, 0.0315, 0.8863], ["C", "1a", 0.5285, 0.1362, 0.0231], ["C", "1a", 0.5516, 0.8643, 0.6378], ["C", "1a", 0.5866, 0.3103, 0.0226], ["C", "1a", 0.656, 0.1798, 0.2889], ["C", "1a", 0.6629, 0.1632, 0.1538], ["C", "1a", 0.6805, 0.0589, 0.8863], ["C", "1a", 0.6981, 0.9783, 0.7653], ["C", "1a", 0.791, 0.2149, 0.4041], ["C", "1a", 0.8094, 0.1833, 0.1405], ["C", "1a", 0.8327, 0.7681, 0.3737], ["C", "1a", 0.8329, 0.8723, 0.4922], ["C", "1a", 0.8835, 0.6604, 0.3889], ["C", "1a", 0.8821, 0.868, 0.6274], ["C", "1a", 0.9311, 0.6542, 0.5224], ["C", "1a", 0.9301, 0.7576, 0.6412], ["C", "1a", 0.9361, 0.2339, 0.3873], ["C", "1a", 0.9468, 0.2173, 0.2533], ["C", "1a", 0.9925, 0.3393, 0.812], ["P", "1a", 0.1191, 0.2258, 0.2065], ["P", "1a", 0.9065, 0.0154, 0.7913], ["O", "1a", 0.8258, 0.1706, 0.0108], ["I", "1a", 0.871, 0.7135, 0.9956]], "relaxed_in": "r²SCAN+rVV10", "starting_structure": "a measured one from the Crystallography Open Database"}, "ground_state": {"method": "r²SCAN+rVV10", "program": "dft", "energy_above_hull_meV_per_atom": 171, "magnetic_order": "none"}, "notes_on_the_results": {"notes": ["By Löwdin's projections, Cu's d orbitals hold 9.79 electrons, and dxy + dx²−y² − (dxz + dyz)/2 − dz² is −0.06, with z along the axis of Vzz. These counts move charge from anions to cations, so they compare only between sites with like neighbours, and to about 0.03 electron. A positive imbalance makes Vzz more positive, but uneven p orbitals, which aren't counted, often outweigh it."]}, "run_times": {"this_property": ["r²SCAN+rVV10 single point with electric field gradients (76 atoms, 4×4×4 k-mesh): 1.7 min on 16 vCPUs (Intel Xeon).", "r²SCAN+rVV10 single point (76 atoms, 4×4×4 k-mesh): 2.6 min on 16 vCPUs (Intel Xeon).", "Together these used 69 vCPU-minutes."]}}